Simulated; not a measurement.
{"formula": "Sr3Ag2Ge3", "space_group": "Cmcm", "property": "plasma frequency and Fermi velocity", "method": {"name": "r²SCAN", "program": "The DFT code and BoltzTraP2 26.3.1", "known_error": "In our tests on 28 metals, its plasma frequencies missed the measured ones by 13% in the median and were mostly too high, most of all in the magnets Fe and FeSn, at 1.7 and 2.6 times the measured."}, "notes": ["BoltzTraP2 interpolated the bands from 238 irreducible k-points. The sums over the Fermi surface are at 300 K, without spin–orbit coupling. The plasma frequency is Drude's, unscreened. All electrons are taken to have one mean free path λ, which isn't calculated. Correlations that make electrons heavier are left out."], "structure": {"cell": {"a": 4.586, "b": 11.414, "c": 16.058}, "sites": [["Sr", "4c", 0, 0.0874, 0.25], ["Sr", "8f", 0, 0.3665, 0.1012], ["Ag", "8f", 0, 0.34, 0.6123], ["Ge", "4c", 0, 0.7954, 0.25], ["Ge", "8f", 0, 0.0844, 0.0456]], "relaxed_in": "r²SCAN", "starting_structure": "a calculated one from the Alexandria database"}, "values": {"plasma_frequency_eV": 2.71, "rms_fermi_velocity_1e5_m_per_s": 4.08, "resistivity_times_mean_free_path_1e-16_ohm_m2": 29.3, "lowest_plasma_frequency_eV": 1.57, "highest_plasma_frequency_eV": 3.58, "resistivity_times_mean_free_path_along_best_axis_1e-16_ohm_m2": 19.0, "resistivity_times_mean_free_path_along_worst_axis_1e-16_ohm_m2": 72.3}, "ground_state": {"method": "r²SCAN", "program": "dft", "energy_above_hull_meV_per_atom": 28, "magnetic_order": "none"}, "notes_on_the_results": {"notes": ["The plasma frequency is 3.58 eV along a, 2.59 along b and 1.57 along c, with a root mean square of 2.71. On their own k-mesh, these sums have 0.44 states per eV and atom at the Fermi level.", "The resistivity times λ is 19.0 × 10⁻¹⁶ Ω m² along a, 27.9 along b and 72.3 along c, with a harmonic mean of 29.3."]}, "run_times": {"this_property": ["r²SCAN single point with band energies, 5 runs (16 atoms, 120 k-points): from 14 s (bands at 42 k-points) to 71 s (bands at 320 k-points) on 16 vCPUs (AMD EPYC), summing to 3.5 min.", "BoltzTraP2, band interpolation and Boltzmann transport, 3 runs (16 atoms, 8 bands): from 2 s (42 irreducible k-points) to 3 s (96 irreducible k-points) on 4 vCPUs (Intel Xeon), summing to 7 s.", "Together these used 57 vCPU-minutes."]}}